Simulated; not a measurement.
{"subject": "Diffusion of Pd along the coincidence interface of Cu(111) with Ti(0001)", "series": ["Solutes and the host's own atoms diffusing along the coincidence interface of Cu(111) with Ti(0001), in which the moving element changes", "Diffusion of Pd along interfaces of Cu (fcc), in which the liner or cap changes"], "method": "Plane-wave PAW r²SCAN, at a cutoff of 450 eV, with no spin–orbit coupling, zero-point energy, tunnelling or entropy. The periodic cell has 120 sites and one defect, 8.8 Å from its images. Its size is fixed, as are the atoms at its second interface, 14.7 Å away through the Cu and 9.2 Å on the other side. The perfect crystal's cell has 108 sites, and meshes that are about as dense. A learned potential proposed the defect's forms and the hops between them, some of several atoms at once, from 4.5 Å into the Cu, where heights are negative, to 1.0 Å beyond the interface. The guest wasn't tried on the sites of the Ti or inside that, where it may lie lower. An optimiser of ours then relaxed on r²SCAN's forces the forms that might be lowest, and the forms and saddles of the lowest routes, aiming at 0.03 eV/Å, on 6 k-points and with a Gaussian smearing of 0.25 eV. Those runs had no spin. Hops in which atoms pass from site to site in a ring round the cell were left out. Each relaxed hop was traced from end to end, in steps that move no atom by more than about 1 Å, so a short one may have no points but its ends and its top. No frequencies were calculated. Each energy is a single point on 35 k-points, with a search for lower electronic states, extrapolated from a smearing of 0.15 eV. There the program solves a few k-points and interpolates to the rest, and the search's trials take a coarser mesh. The other methods are such single points on r²SCAN's deciding structures, on 35 k-points, scaled to their own volume of Cu: PBEsol (360 eV, lengths × 0.9964) and RPBE (360 eV, lengths × 1.0269). Lengths, charges and moments are r²SCAN's. A route is a chain of hops that carries Pd on without end, at least partly along the named direction, and its migration barrier is its highest point over that defect's lowest form. A guest and its vacancy or extra atom travel together, within about half the cell's width, so routes on which they part are left out. Each activation energy counts from the lowest state in its own cell, so where the interface binds the mover it can have a higher one than the crystal and still carry more. An activation energy adds the cost of forming that defect from the lowest state of Pd in the same cell, with the host's atoms taken from or given to the perfect crystal.", "known_errors": "In random cases without a gap, a second search, twice as hard and on another potential, changed the easiest direction's value by 0.03 eV on average (2% of the mean value), and by over 0.1 eV in 4 of 32, and the other direction's by 0.02 eV on average (1% of the mean value), and by over 0.1 eV in 3 of 32. In tests, mostly of metals' grain boundaries, a new search in a cell of about twice the area changed the easiest direction's value by 0.15 eV on average (8% of the mean value), and by over 0.1 eV in 7 of 12, and the other direction's by 0.13 eV on average (6% of the mean value), and by over 0.1 eV in 3 of 11. One ordered boundary or interface at 0 K isn't a real one, which is more disordered and has many routes.", "lab_check": "This sort missed its lab check, of activation energies along wires' interfaces. Differences between liners or caps were off by 0.39 eV, or 128% of their measured size. Real liners and caps are often amorphous, and ours are crystals.", "clean_interface": {"method": "r²SCAN", "surface_cells_of_wire_and_partner": [4, 3], "angle_between_their_shortest_lattice_vectors_deg": 30.0, "wire_strain_percent": 0, "partner_principal_strains_percent": [-0.6, -0.6], "wire_thickness_A": 14.7, "partner_thickness_A": 9.2, "wire_atoms_in_a_full_layer": 12, "wire_atoms_added_at_the_interface": 0, "wires_outer_layers": [{"atoms": 12, "spacing_from_the_partners_first_layer_A": 2.27}], "pairs_across_the_interface": {"Cu-Ti": {"shortest_A": 2.49, "within_3.5_A": {"pairs_per_nm2": 54.2, "mean_A": 2.88}}}, "work_of_separation_J_m2": 3.37, "work_of_parting_one_layer_within_the_wire_J_m2": 2.93, "found_by": "learned potentials' searches over translations and the number of the wire's atoms, with the lowest forms relaxed in r²SCAN. The orientation and termination were chosen, and the interface was kept sharp."}, "doubts": ["Some of these results are doubtful; see the notes after them."], "in_the_perfect_crystal": [{"defect": "Pd on a site", "searched": {"PET-MAD": {"starts": 5, "forms": 1}, "r²SCAN": {"forms": 1}}, "forms": [{"form": "A", "Pd": {"neighbours_A": {"Cu": [2.57, 2.57, 2.57, 2.57, 2.57, 2.57, 2.57, 2.57, 2.57, 2.57, 2.57, 2.58]}, "next_atom_beyond_those_A": 3.57, "Voronoi_volume_A3": 12.0, "from_the_nearest_Cu_site_A": 0.0, "Bader_charge_e": -0.41}, "over_the_lowest_form_eV": {"r²SCAN": 0.0}}], "lowest_form_over_the_lowest_state_of_Pd_here_eV": {"r²SCAN": 0.0, "PBEsol": 0.0, "RPBE": 0.0}}, {"defect": "Pd in place of Cu, with one Cu vacancy", "searched": {"PET-MAD": {"starts": 20, "forms": 6, "paths": 8}, "r²SCAN": {"forms": 6, "paths": 2}}, "forms": [{"form": "A", "Pd": {"neighbours_A": {"Cu": [2.53, 2.53, 2.54, 2.54, 2.56, 2.57, 2.6, 2.6, 2.6, 2.6, 2.62]}, "next_atom_beyond_those_A": 3.48, "Voronoi_volume_A3": 13.0, "from_the_nearest_Cu_site_A": 0.09, "Bader_charge_e": -0.39}, "emptiest_Cu_site_before_it_was_emptied": {"neighbours_A": {"Cu": [2.53, 2.53, 2.53, 2.53, 2.53, 2.53, 2.53, 2.53, 2.53, 2.53, 2.53, 2.53]}, "next_atom_beyond_those_A": 3.58, "Voronoi_volume_A3": 11.4}, "nearest_atom_to_that_site_now_A": 2.44, "Pd_to_that_A": 2.44, "over_the_lowest_form_eV": {"r²SCAN": 0.0}}, {"form": "B", "Pd": {"neighbours_A": {"Cu": [2.57, 2.57, 2.57, 2.57, 2.57, 2.57, 2.57, 2.58, 2.58, 2.58, 2.58, 2.58]}, "next_atom_beyond_those_A": 3.57, "Voronoi_volume_A3": 12.1, "from_the_nearest_Cu_site_A": 0.01, "Bader_charge_e": -0.41}, "emptiest_Cu_site_before_it_was_emptied": {"neighbours_A": {"Cu": [2.53, 2.53, 2.53, 2.53, 2.53, 2.53, 2.53, 2.53, 2.53, 2.53, 2.53, 2.53]}, "next_atom_beyond_those_A": 3.58, "Voronoi_volume_A3": 11.4}, "nearest_atom_to_that_site_now_A": 2.48, "Pd_to_that_A": 6.68, "over_the_lowest_form_eV": {"r²SCAN": 0.02}}, {"form": "C", "Pd": {"neighbours_A": {"Cu": [2.56, 2.56, 2.56, 2.56, 2.57, 2.57, 2.57, 2.57, 2.57, 2.57, 2.57, 2.57]}, "next_atom_beyond_those_A": 3.57, "Voronoi_volume_A3": 12.0, "from_the_nearest_Cu_site_A": 0.01, "Bader_charge_e": -0.43}, "emptiest_Cu_site_before_it_was_emptied": {"neighbours_A": {"Cu": [2.53, 2.53, 2.53, 2.53, 2.53, 2.53, 2.53, 2.53, 2.53, 2.53, 2.53, 2.53]}, "next_atom_beyond_those_A": 3.58, "Voronoi_volume_A3": 11.4}, "nearest_atom_to_that_site_now_A": 2.5, "Pd_to_that_A": 3.57, "over_the_lowest_form_eV": {"r²SCAN": 0.04}}], "lowest_form_over_the_lowest_state_of_Pd_here_eV": {"r²SCAN": 1.12, "PBEsol": 1.23, "RPBE": 0.98}, "main_hops": [{"hop": 1, "between_forms": ["A", "A"], "atoms_that_move_A": [["Pd", 2.36]], "Pd_at_the_top": {"neighbours_A": {"Cu": [2.42, 2.42, 2.42, 2.42, 2.74, 2.74, 2.74, 2.74]}, "next_atom_beyond_those_A": 3.29, "Voronoi_volume_A3": 15.0, "Bader_charge_e": -0.29}, "top_over_its_two_ends_eV": {"r²SCAN": [0.95, 0.95]}, "top_over_the_lowest_form_eV": {"r²SCAN": 0.95}}], "lowest_route_in_any_direction": {"hops_in_a_repeat": 5, "repeat_A": 2.53, "highest_hop": 1, "migration_barrier_eV": {"r²SCAN": 0.95, "PBEsol": 0.98, "RPBE": 0.84}}}, {"defect": "Pd as an interstitial, or on a site beside an interstitial Cu atom", "not_calculated": "The learned potential put this defect's forms, and any routes that it found, over 1 eV above another's."}], "at_the_interface": [{"defect": "Pd on a site", "searched": {"PET-MAD": {"starts": 20, "forms": 4}, "r²SCAN": {"forms": 3}}, "forms": [{"form": "A", "Pd": {"height_A": -0.99, "neighbours_A": {"Ti": [2.42, 3.0, 3.02], "Cu": [2.49, 2.58, 2.59, 2.61, 2.61, 2.64, 2.66, 2.67, 2.73]}, "next_atom_beyond_those_A": 3.57, "Voronoi_volume_A3": 13.2, "from_the_nearest_Cu_site_A": 0.17}, "over_the_lowest_form_eV": {"r²SCAN": 0.0}}, {"form": "B", "Pd": {"height_A": -0.96, "neighbours_A": {"Cu": [2.51, 2.51, 2.51, 2.65, 2.65, 2.65, 2.71, 2.71, 2.71], "Ti": [2.69, 2.7, 2.7]}, "next_atom_beyond_those_A": 3.7, "Voronoi_volume_A3": 13.0, "from_the_nearest_Cu_site_A": 0.12}, "over_the_lowest_form_eV": {"r²SCAN": 0.09}}], "lowest_form_over_the_lowest_state_of_Pd_here_eV": {"r²SCAN": 0.0, "PBEsol": 0.0, "RPBE": 0.0}}, {"defect": "Pd in place of Cu, with one Cu vacancy", "searched": {"PET-MAD": {"starts": 96, "forms": 55, "paths": 205}, "r²SCAN": {"forms": 13, "paths": 11, "further_tops_looked_at": 16}}, "forms": [{"form": "A", "Pd": {"height_A": -0.93, "neighbours_A": {"Cu": [2.55, 2.56, 2.57, 2.58, 2.61, 2.69, 2.75, 2.77], "Ti": [2.6, 2.61, 3.0, 3.02]}, "next_atom_beyond_those_A": 3.53, "Voronoi_volume_A3": 13.8, "from_the_nearest_Cu_site_A": 0.44}, "emptiest_Cu_site_before_it_was_emptied": {"height_A": -1.15, "neighbours_A": {"Cu": [2.42, 2.5, 2.53, 2.53, 2.54, 2.54, 2.54, 2.58, 2.64], "Ti": [2.49]}, "next_atom_beyond_those_A": 3.13, "Voronoi_volume_A3": 12.5}, "nearest_atom_to_that_site_now_A": 1.77, "Pd_to_that_A": 2.02, "over_the_lowest_form_eV": {"r²SCAN": 0.0}}, {"form": "B", "Pd": {"height_A": -0.93, "neighbours_A": {"Ti": [2.5, 2.77, 3.01, 3.08], "Cu": [2.53, 2.56, 2.59, 2.6, 2.64, 2.65, 2.67, 2.75]}, "next_atom_beyond_those_A": 3.57, "Voronoi_volume_A3": 13.7, "from_the_nearest_Cu_site_A": 0.39, "moment_muB": 0.02}, "emptiest_Cu_site_before_it_was_emptied": {"height_A": -1.15, "neighbours_A": {"Cu": [2.42, 2.5, 2.53, 2.53, 2.54, 2.54, 2.54, 2.58, 2.64], "Ti": [2.49]}, "next_atom_beyond_those_A": 3.13, "Voronoi_volume_A3": 12.5}, "nearest_atom_to_that_site_now_A": 1.76, "Pd_to_that_A": 2.37, "over_the_lowest_form_eV": {"r²SCAN": 0.0}}, {"form": "C", "Pd": {"height_A": -0.94, "neighbours_A": {"Ti": [2.51, 2.76, 3.0, 3.1], "Cu": [2.52, 2.56, 2.6, 2.6, 2.61, 2.66, 2.7, 2.73]}, "next_atom_beyond_those_A": 3.59, "Voronoi_volume_A3": 13.7, "from_the_nearest_Cu_site_A": 0.4, "moment_muB": 0.02}, "emptiest_Cu_site_before_it_was_emptied": {"height_A": -1.15, "neighbours_A": {"Cu": [2.42, 2.5, 2.53, 2.53, 2.54, 2.54, 2.54, 2.58, 2.64], "Ti": [2.49]}, "next_atom_beyond_those_A": 3.13, "Voronoi_volume_A3": 12.5}, "nearest_atom_to_that_site_now_A": 1.76, "Pd_to_that_A": 2.36, "over_the_lowest_form_eV": {"r²SCAN": 0.01}}, {"form": "D", "Pd": {"height_A": -0.99, "neighbours_A": {"Ti": [2.42, 2.97, 3.05], "Cu": [2.48, 2.57, 2.59, 2.61, 2.62, 2.63, 2.66, 2.67, 2.7]}, "next_atom_beyond_those_A": 3.69, "Voronoi_volume_A3": 13.2, "from_the_nearest_Cu_site_A": 0.16}, "emptiest_Cu_site_before_it_was_emptied": {"height_A": -3.23, "neighbours_A": {"Cu": [2.5, 2.51, 2.52, 2.52, 2.52, 2.53, 2.54, 2.54, 2.54, 2.55, 2.58, 2.59]}, "next_atom_beyond_those_A": 3.49, "Voronoi_volume_A3": 11.5}, "nearest_atom_to_that_site_now_A": 2.37, "Pd_to_that_A": 3.57, "over_the_lowest_form_eV": {"r²SCAN": 0.48}}], "main_hops": [{"hop": 1, "between_forms": ["one that isn't listed", "one that isn't listed"], "atoms_that_move_A": [["Cu", 2.53], ["Cu", 2.15]], "Cu_at_the_top": {"height_A": -2.04, "neighbours_A": {"Cu": [2.35, 2.35, 2.39, 2.59, 2.75, 2.79, 2.84], "Pd": [2.48], "Ti": [2.8]}, "next_atom_beyond_those_A": 3.15, "Voronoi_volume_A3": 14.2, "moment_muB": 0.0}, "top_over_the_lowest_form_eV": {"r²SCAN": 0.76}}, {"hop": 2, "between_forms": ["one that isn't listed", "one that isn't listed"], "atoms_that_move_A": [["Cu", 2.37], ["Cu", 2.32]], "Cu_at_the_top": {"height_A": -3.2, "neighbours_A": {"Cu": [2.47, 2.49, 2.51, 2.51, 2.51, 2.52, 2.52, 2.54, 2.54, 2.55, 2.55]}, "next_atom_beyond_those_A": 3.35, "Voronoi_volume_A3": 11.9}, "top_over_the_lowest_form_eV": {"r²SCAN": 0.8}}, {"hop": 3, "between_forms": ["B", "one that isn't listed"], "atoms_that_move_A": [["Cu", 2.46], ["Pd", 2.41], ["Ti", 0.8]], "Pd_at_the_top": {"height_A": -0.97, "neighbours_A": {"Cu": [2.44, 2.48, 2.5, 2.8, 2.81], "Ti": [2.49, 2.52]}, "next_atom_beyond_those_A": 3.14, "Voronoi_volume_A3": 15.5}, "top_over_the_lowest_form_eV": {"r²SCAN": 0.8}}, {"hop": 4, "between_forms": ["C", "D"], "atoms_that_move_A": [["Cu", 2.46], ["Pd", 2.31], ["Ti", 0.81]], "Pd_at_the_top": {"height_A": -0.97, "neighbours_A": {"Cu": [2.44, 2.47, 2.49], "Ti": [2.48, 2.52]}, "next_atom_beyond_those_A": 2.81, "Voronoi_volume_A3": 15.5}, "top_over_its_two_ends_eV": {"r²SCAN": [0.81, 0.34]}, "top_over_the_lowest_form_eV": {"r²SCAN": 0.83}}], "lowest_route_along_[-101]": {"hops_in_a_repeat": 14, "repeat_A": {"[-101]": 5.06, "[1-21]": 0.0}, "highest_hop": 4, "migration_barrier_eV": {"r²SCAN": 0.83, "PBEsol": 0.88, "RPBE": 0.64}}, "lowest_route_along_[1-21]": {"hops_in_a_repeat": 14, "repeat_A": {"[-101]": 2.53, "[1-21]": 4.38}, "highest_hop": 4, "migration_barrier_eV": {"r²SCAN": 0.83, "PBEsol": 0.88, "RPBE": 0.64}}}, {"defect": "Pd as an interstitial, or on a site beside an interstitial Cu atom", "searched": {"PET-MAD": {"starts": 125, "forms": 35, "paths": 350}, "r²SCAN": {"forms": 8, "paths": 3, "further_tops_looked_at": 8}}, "forms": [{"form": "A", "Pd": {"height_A": -0.96, "neighbours_A": {"Cu": [2.54, 2.55, 2.56, 2.61, 2.68, 2.69, 2.7, 2.72, 2.74, 2.92], "Ti": [2.66, 2.72, 2.77]}, "next_atom_beyond_those_A": 3.73, "Voronoi_volume_A3": 13.1, "from_the_nearest_Cu_site_A": 0.16, "moment_muB": -0.0}, "Cu_atom_farthest_off_a_site": {"height_A": 0.35, "neighbours_A": {"Cu": [2.28, 2.3, 2.38], "Ti": [2.3, 2.3, 2.36]}, "next_atom_beyond_those_A": 2.81, "Voronoi_volume_A3": 12.1, "from_the_nearest_Cu_site_A": 1.99}, "Pd_to_that_A": 2.92, "host_atoms_well_off_their_sites": 1, "over_the_lowest_form_eV": {"r²SCAN": 0.0}}, {"form": "B", "Pd": {"height_A": -0.96, "neighbours_A": {"Ti": [2.46, 2.89, 3.05], "Cu": [2.5, 2.57, 2.58, 2.59, 2.59, 2.65, 2.67, 2.69, 2.8]}, "next_atom_beyond_those_A": 3.59, "Voronoi_volume_A3": 13.3, "from_the_nearest_Cu_site_A": 0.19, "moment_muB": 0.0}, "Cu_atom_farthest_off_a_site": {"height_A": 0.4, "neighbours_A": {"Ti": [2.29, 2.3, 2.31], "Cu": [2.3, 2.32, 2.32]}, "next_atom_beyond_those_A": 2.74, "Voronoi_volume_A3": 12.2, "from_the_nearest_Cu_site_A": 2.1}, "Pd_to_that_A": 4.2, "host_atoms_well_off_their_sites": 1, "over_the_lowest_form_eV": {"r²SCAN": 0.05}}, {"form": "C", "Pd": {"height_A": 0.43, "neighbours_A": {"Ti": [2.35, 2.36, 2.37, 2.73], "Cu": [2.42, 2.43, 2.44]}, "next_atom_beyond_those_A": 3.22, "Voronoi_volume_A3": 13.2, "from_the_nearest_Cu_site_A": 2.13, "moment_muB": 0.0}, "over_the_lowest_form_eV": {"r²SCAN": 0.38}}, {"form": "D", "Pd": {"height_A": 0.49, "neighbours_A": {"Ti": [2.34, 2.38, 2.39, 2.72], "Cu": [2.39, 2.44, 2.53]}, "next_atom_beyond_those_A": 3.05, "Voronoi_volume_A3": 13.1, "from_the_nearest_Cu_site_A": 2.03, "moment_muB": 0.0}, "host_atoms_well_off_their_sites": 1, "over_the_lowest_form_eV": {"r²SCAN": 0.46}}], "main_hops": [{"hop": 1, "between_forms": ["C", "D"], "atoms_that_move_A": [["Pd", 2.98], ["Ti", 0.84], ["Ti", 0.81]], "Pd_at_the_top": {"height_A": 1.75, "neighbours_A": {"Ti": [2.3, 2.42, 2.47, 2.49, 2.51]}, "next_atom_beyond_those_A": 2.81, "Voronoi_volume_A3": 14.1, "moment_muB": 0.0}, "top_over_its_two_ends_eV": {"r²SCAN": [0.35, 0.27]}, "top_over_the_lowest_form_eV": {"r²SCAN": 0.73}}], "lowest_route_along_[-101]": {"hops_in_a_repeat": 3, "repeat_A": {"[-101]": 2.53, "[1-21]": 4.38}, "highest_hop": 1, "migration_barrier_eV": {"r²SCAN": 0.73, "PBEsol": 0.69, "RPBE": 0.64}}, "lowest_route_along_[1-21]": {"hops_in_a_repeat": 3, "repeat_A": {"[-101]": 2.53, "[1-21]": 4.38}, "highest_hop": 1, "migration_barrier_eV": {"r²SCAN": 0.73, "PBEsol": 0.69, "RPBE": 0.64}}}], "result": {"in the perfect crystal": {"carried_in_r²SCAN_by": "Pd in place of Cu, with one Cu vacancy", "activation_energy_eV": {"r²SCAN": 2.07, "PBEsol": 2.2, "RPBE": 1.82}}, "along [-101]": {"carried_in_r²SCAN_by": "Pd in place of Cu, with one Cu vacancy", "activation_energy_eV": {"r²SCAN": 1.48, "PBEsol": 1.58, "RPBE": 1.32}}, "along [1-21]": {"carried_in_r²SCAN_by": "Pd in place of Cu, with one Cu vacancy", "activation_energy_eV": {"r²SCAN": 1.48, "PBEsol": 1.58, "RPBE": 1.32}}, "segregation_energy_eV_negative_if_bound": {"r²SCAN": -0.37, "PBEsol": -0.39, "RPBE": -0.37}, "easiest_top_over_the_lowest_state_in_the_perfect_crystal_eV": {"r²SCAN": 1.12, "PBEsol": 1.19, "RPBE": 0.95}, "easiest_direction_less_the_perfect_crystal_eV": {"r²SCAN": -0.59, "PBEsol": -0.62, "RPBE": -0.5}, "agreement": "The methods agree on the sign. In r²SCAN, PBEsol and RPBE the activation energy is lower along the interface. They span 0.12 eV, or 19% of the largest.", "with_the_segregation_energy_counted": {"about": "That difference plus the segregation energy is the change in the activation energy of the flux of Pd, while it's dilute and in equilibrium with the perfect crystal. A strongly bound one soon fills its sites, and then gains less.", "easiest_direction_less_the_perfect_crystal_eV": {"r²SCAN": -0.95, "PBEsol": -1.02, "RPBE": -0.87}, "agreement": "The methods agree on the sign. In r²SCAN, PBEsol and RPBE that flux has a lower activation energy along the interface. They span 0.15 eV, or 15% of the largest."}, "log10_rates": {"about": "The common logarithm of (kT/h) exp(−E/kT), per second, with that activation energy as E. The prefactor is assumed, and entropies and correlation are left out, so it may be off by a few powers of ten.", "at_100_C": {"easiest direction": {"r²SCAN": -7.1, "PBEsol": -8.4, "RPBE": -4.9, "spread": 3.5}, "perfect crystal": {"r²SCAN": -15.1, "PBEsol": -16.8, "RPBE": -11.7, "spread": 5.1}}, "at_400_C": {"easiest direction": {"r²SCAN": 2.1, "PBEsol": 1.3, "RPBE": 3.3, "spread": 2.0}, "perfect crystal": {"r²SCAN": -2.4, "PBEsol": -3.3, "RPBE": -0.5, "spread": 2.8}}}}, "structures": {"of": "Pd in place of Cu, with one Cu vacancy, at the interface, relaxed in r²SCAN", "cell_A": [[7.5846, 4.379, 0.0], [-7.5846, 4.379, 0.0], [0.0, 0.0, 23.9018]], "interface_at_z_A": 11.95, "symbols": "Ti Ti Ti Ti Ti Ti Ti Ti Ti Cu Cu Cu Cu Cu Cu Cu Cu Cu Cu Cu Cu Ti Ti Ti Ti Ti Ti Ti Ti Ti Ti Ti Ti Ti Ti Ti Ti Ti Ti Ti Ti Ti Ti Ti Ti Ti Ti Ti Cu Cu Cu Cu Cu Cu Cu Cu Cu Cu Cu Cu Cu Cu Cu Cu Cu Cu Cu Cu Cu Cu Cu Cu Cu Cu Cu Cu Cu Cu Cu Cu Cu Cu Cu Cu Cu Cu Cu Cu Cu Cu Cu Cu Cu Cu Cu Cu Cu Cu Cu Cu Cu Cu Cu Cu Cu Cu Cu Cu Cu Cu Cu Cu Cu Cu Cu Cu Cu Cu Pd", "lowest_form_A": [[1.73, 2.94, 19.98], [-0.8, 1.48, 19.98], [1.73, 0.02, 19.99], [-0.8, 7.32, 19.98], [-3.32, 5.86, 19.98], [-0.8, 4.4, 19.99], [4.26, 7.32, 19.98], [1.73, 5.86, 19.98], [4.26, 4.4, 19.99], [0.47, 2.21, 22.22], [1.73, 0.02, 22.43], [4.26, 0.02, 22.22], [3.0, 2.22, 22.22], [-2.05, 6.59, 22.22], [-0.8, 4.4, 22.43], [1.73, 4.4, 22.22], [0.47, 6.6, 22.22], [3.0, 6.59, 22.22], [4.26, 4.4, 22.43], [6.78, 4.4, 22.22], [5.52, 6.6, 22.22], [2.71, 1.34, 13.15], [0.13, -0.15, 13.15], [0.2, 2.71, 12.44], [1.72, 2.87, 15.24], [-0.71, 1.47, 15.24], [1.8, -0.07, 15.39], [2.59, 1.45, 17.74], [0.07, -0.0, 17.74], [0.07, 2.92, 17.69], [0.13, 5.67, 13.11], [-2.33, 4.24, 13.1], [-2.44, 7.27, 13.08], [-0.78, 7.22, 15.34], [-3.22, 5.8, 15.34], [-0.68, 4.23, 15.26], [0.06, 5.81, 17.74], [-2.43, 4.38, 17.74], [-2.47, 7.31, 17.77], [5.16, 5.78, 13.12], [2.64, 4.33, 13.11], [2.61, 7.28, 13.1], [4.27, 7.26, 15.35], [1.8, 5.83, 15.35], [4.33, 4.29, 15.35], [5.12, 5.82, 17.74], [2.61, 4.37, 17.74], [2.59, 7.31, 17.77], [1.7, 1.55, 0.49], [0.46, 3.72, 0.5], [-2.1, 3.72, 0.5], [-0.82, 1.54, 0.45], [2.95, 0.86, 2.55], [1.68, 3.04, 2.57], [-0.84, 3.04, 2.56], [0.42, 0.86, 2.55], [4.19, 0.17, 4.62], [2.92, 2.35, 4.63], [0.39, 2.36, 4.64], [1.66, 0.17, 4.62], [-2.14, 3.85, 6.68], [-0.89, 1.67, 6.72], [1.63, 1.68, 6.72], [0.38, 3.86, 6.72], [-0.89, 3.17, 8.8], [0.33, 1.0, 8.8], [2.88, 1.0, 8.77], [1.6, 3.16, 8.83], [4.1, 0.32, 10.87], [2.89, 2.6, 10.92], [-0.82, 5.93, 0.49], [-2.07, 8.1, 0.5], [-4.63, 8.1, 0.49], [-3.35, 5.92, 0.45], [0.42, 5.24, 2.55], [-0.84, 7.42, 2.56], [-3.38, 7.42, 2.55], [-2.11, 5.23, 2.55], [1.66, 4.55, 4.63], [0.4, 6.74, 4.62], [-2.13, 6.74, 4.62], [-0.86, 4.55, 4.62], [-4.69, 8.23, 6.69], [-3.42, 6.05, 6.68], [-0.89, 6.06, 6.68], [-2.16, 8.24, 6.69], [-3.45, 7.55, 8.74], [-2.17, 5.34, 8.72], [0.35, 5.38, 8.76], [-0.9, 7.58, 8.74], [-2.15, 6.8, 10.7], [-0.93, 4.68, 10.86], [1.52, 4.69, 10.86], [0.34, 6.91, 10.87], [4.23, 5.93, 0.49], [2.99, 8.1, 0.5], [0.42, 8.1, 0.49], [1.7, 5.92, 0.45], [5.47, 5.23, 2.55], [4.21, 7.42, 2.57], [1.68, 7.42, 2.55], [2.94, 5.24, 2.54], [6.71, 4.55, 4.62], [5.46, 6.73, 4.63], [2.92, 6.74, 4.62], [4.18, 4.55, 4.62], [0.38, 8.25, 6.69], [1.64, 6.06, 6.69], [4.16, 6.05, 6.69], [2.91, 8.25, 6.68], [1.62, 7.57, 8.75], [2.87, 5.32, 8.74], [5.39, 5.37, 8.77], [4.16, 7.56, 8.74], [2.91, 6.78, 10.72], [4.13, 4.66, 10.89], [6.56, 4.72, 10.9], [5.42, 6.94, 10.86], [1.54, 0.4, 11.02]], "top_of_the_easiest_route_A": [[1.73, 2.94, 19.98], [-0.8, 1.48, 19.98], [1.73, 0.02, 19.99], [-0.8, 7.32, 19.98], [-3.32, 5.86, 19.98], [-0.8, 4.4, 19.99], [4.26, 7.32, 19.98], [1.73, 5.86, 19.98], [4.26, 4.4, 19.99], [0.47, 2.21, 22.22], [1.73, 0.02, 22.43], [4.26, 0.02, 22.22], [3.0, 2.22, 22.22], [-2.05, 6.59, 22.22], [-0.8, 4.4, 22.43], [1.73, 4.4, 22.22], [0.47, 6.6, 22.22], [3.0, 6.59, 22.22], [4.26, 4.4, 22.43], [6.78, 4.4, 22.22], [5.52, 6.6, 22.22], [2.5, 1.48, 13.12], [0.01, -0.15, 13.11], [-0.1, 2.78, 13.0], [1.66, 3.0, 15.25], [-0.85, 1.41, 15.3], [1.66, 0.02, 15.36], [2.54, 1.48, 17.74], [0.04, -0.0, 17.76], [0.02, 2.92, 17.73], [-0.03, 5.73, 13.13], [-2.5, 4.35, 13.11], [-2.6, 7.3, 13.1], [-0.86, 7.26, 15.34], [-3.36, 5.8, 15.34], [-0.85, 4.31, 15.35], [0.03, 5.82, 17.74], [-2.48, 4.39, 17.75], [-2.51, 7.32, 17.75], [4.98, 5.8, 13.09], [2.53, 4.45, 12.86], [2.52, 7.41, 13.08], [4.2, 7.3, 15.34], [1.73, 5.86, 15.27], [4.15, 4.34, 15.31], [5.08, 5.83, 17.74], [2.56, 4.39, 17.72], [2.55, 7.33, 17.74], [1.77, 1.53, 0.48], [0.52, 3.69, 0.49], [-2.05, 3.69, 0.5], [-0.76, 1.51, 0.45], [3.06, 0.8, 2.54], [1.79, 2.99, 2.56], [-0.74, 2.99, 2.55], [0.53, 0.81, 2.54], [4.35, 0.09, 4.62], [3.09, 2.28, 4.6], [0.55, 2.29, 4.62], [1.82, 0.09, 4.6], [-1.95, 3.76, 6.7], [-0.68, 1.59, 6.69], [1.85, 1.56, 6.64], [0.58, 3.78, 6.72], [-0.64, 3.08, 8.81], [0.6, 0.91, 8.75], [3.11, 0.86, 8.72], [1.94, 3.01, 8.64], [1.74, 0.32, 10.9], [4.17, 0.05, 10.81], [3.4, 2.31, 10.82], [-0.76, 5.9, 0.49], [-2.01, 8.07, 0.49], [-4.57, 8.07, 0.5], [-3.29, 5.89, 0.45], [0.53, 5.18, 2.56], [-0.73, 7.37, 2.57], [-3.26, 7.37, 2.54], [-2.0, 5.18, 2.55], [1.82, 4.48, 4.63], [0.56, 6.66, 4.64], [-1.97, 6.66, 4.62], [-0.71, 4.47, 4.64], [-4.45, 8.14, 6.64], [-3.2, 5.95, 6.67], [-0.68, 5.95, 6.73], [-1.92, 8.15, 6.66], [-3.14, 7.44, 8.71], [-1.96, 5.24, 8.77], [0.61, 5.23, 8.91], [-0.61, 7.46, 8.75], [-1.75, 6.8, 10.81], [-0.93, 4.62, 10.93], [0.7, 6.82, 10.93], [4.29, 5.9, 0.49], [3.04, 8.07, 0.49], [0.48, 8.07, 0.5], [1.76, 5.89, 0.45], [5.59, 5.18, 2.54], [4.32, 7.36, 2.56], [1.79, 7.36, 2.55], [3.05, 5.18, 2.54], [6.88, 4.48, 4.61], [5.61, 6.66, 4.62], [3.07, 6.65, 4.62], [4.36, 4.47, 4.59], [0.6, 8.15, 6.69], [1.83, 5.95, 6.74], [4.36, 5.95, 6.67], [3.11, 8.13, 6.68], [1.88, 7.45, 8.8], [3.12, 5.2, 8.75], [5.64, 5.27, 8.73], [4.38, 7.41, 8.74], [3.15, 6.53, 10.82], [4.43, 4.5, 10.84], [6.87, 4.71, 10.79], [5.65, 6.8, 10.85], [1.19, 3.42, 10.98]]}, "notes_on_the_results": {"doubts": ["For Pd in place of Cu, with one Cu vacancy, at the interface: in its lowest form the two sides have sheared by 0.4 Å, which one defect couldn't do to a wide interface, so its energy depends on the cell's coverage.", "For Pd as an interstitial, or on a site beside an interstitial Cu atom, at the interface: in this narrow cell its displaced atoms can form a row that closes on its own image, which is no lone defect. Such forms were set aside, with the hops whose proposed paths pass them, though one such form lies 0.48 eV lower in r²SCAN, at the relaxations' settings. "]}, "run_times": ["search for forms and paths on the learned potential PET-MAD, 35 runs (107 to 121 atoms): 3 to 4,101 s each on 8 vCPUs (AMD EPYC, Intel Xeon).", "search for forms and paths on the learned potential PET-MAD, 3 runs (119 to 121 atoms): 954 to 1,664 s each on 16 vCPUs (AMD EPYC, Intel Xeon).", "force constants on the learned potential PET-MAD, from which DFT's optimiser starts, 23 runs (119 to 121 atoms): 33 to 179 s each on 8 vCPUs (AMD EPYC, Intel Xeon).", "r²SCAN relaxations of forms, paths and saddles in the DFT code, 35 runs (119 to 121 atoms): 11 to 119 s each on one H100.", "r²SCAN single point, with a search for lower electronic states, in the DFT code, 20 runs (107 to 121 atoms): 32 to 191 s each on one H100.", "PBEsol stresses of the perfect crystal, for its lattice, in the DFT code (1 atoms): 4 s on 16 vCPUs (AMD EPYC).", "PBEsol single point, with a search for lower electronic states, in the DFT code, 8 runs (119 to 121 atoms): 23 to 39 s each on one H100.", "RPBE stresses of the perfect crystal, for its lattice, in the DFT code (1 atoms): 5 s on 16 vCPUs (AMD EPYC).", "RPBE single point, with a search for lower electronic states, in the DFT code, 8 runs (119 to 121 atoms): 25 to 28 s each on one H100.", "r²SCAN single point, with a search for lower electronic states, in the DFT code (120 atoms): 58 s on one H200.", "PBEsol single point, with a search for lower electronic states, in the DFT code (120 atoms): 21 s on one H200.", "RPBE single point, with a search for lower electronic states, in the DFT code (120 atoms): 23 s on one H200.", "r²SCAN relaxations of forms, paths and saddles in the DFT code, 8 runs (107 to 108 atoms): 165 to 440 s each on 8 vCPUs (AMD EPYC, AMD EPYC 9755).", "PBEsol single point, with a search for lower electronic states, in the DFT code, 5 runs (107 to 108 atoms): 311 to 649 s each on 8 vCPUs (AMD EPYC, AMD EPYC 9755).", "RPBE single point, with a search for lower electronic states, in the DFT code, 5 runs (107 to 108 atoms): 339 to 712 s each on 8 vCPUs (AMD EPYC, AMD EPYC 9755).", "r²SCAN single point, with a search for lower electronic states, in the DFT code (108 atoms): 371 s on 16 vCPUs (AMD EPYC)."]}